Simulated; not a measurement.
{"formula": "C14H14F3NO3", "space_group": "P-1", "property": "spin–orbit splittings at the band edges", "method": {"name": "r²SCAN with spin–orbit coupling", "program": "dft", "known_error": "In our tests on 11 semiconductors with no atom heavier than tellurium, r²SCAN's split-off energies were typically 5% under the measured ones (in Carrier and Wei, arXiv:cond-mat/0403409), while its gaps are usually too narrow, and its spin splittings have had only one test against measurement (Sakano et al., arXiv:1205.3005)."}, "notes": ["The bands, and so the gap, were made self-consistent with spin–orbit coupling, with no atom moved.", "The crystal has an inversion, which with time reversal keeps every level twofold, so no band's spins are split.", "Coordinates of k are in the reciprocal axes of the conventional cell.", "The remaining notes are on the crystal's structure and ground state.", "In a crystal of molecules, the gap in r²SCAN+rVV10 was typically 35 to 45% narrower than by G₀W₀ in our tests."], "values": {"r²SCAN_gap_without_the_coupling_eV": 2.19, "r²SCAN_gap_with_the_coupling_eV": 2.19, "valence_top_at": "near k = (−0.04, 0.25, 0.12)", "conduction_bottom_at": "zone-boundary point k = (0.5, 0, 0)", "valence_spin_splitting_meV": 0, "valence_spin_splitting_coefficient_α_eV_Å": 0, "conduction_spin_splitting_meV": 0, "conduction_spin_splitting_coefficient_α_eV_Å": 0}, "structure": {"cell": {"a": 7.663, "b": 9.74, "c": 9.948, "alpha": 117.91, "beta": 88.4, "gamma": 105.01}, "sites": [["C", "2i", -0.0004, 0.2384, 0.2707], ["C", "2i", 0.0487, 0.7966, 0.877], ["C", "2i", 0.0344, 0.3143, 0.0726], ["C", "2i", 0.1486, 0.8446, 0.1666], ["C", "2i", 0.1304, 0.381, 0.3723], ["C", "2i", 0.168, 0.4563, 0.1705], ["C", "2i", 0.1662, 0.4036, 0.5233], ["C", "2i", 0.2153, 0.4893, 0.3174], ["C", "2i", 0.2863, 0.5254, 0.6433], ["C", "2i", 0.2938, 0.0742, 0.6032], ["C", "2i", 0.305, 0.5218, 0.7833], ["C", "2i", 0.3903, 0.1418, 0.7662], ["C", "2i", 0.4207, 0.6785, 0.6615], ["C", "2i", 0.4918, 0.2374, 0.1722], ["H", "2i", 0.0692, 0.8464, 0.6905], ["H", "2i", 0.1078, 0.9548, 0.2001], ["H", "2i", 0.0849, 0.3069, 0.5434], ["H", "2i", 0.1514, 0.9079, 0.9491], ["H", "2i", 0.1691, 0.8307, 0.2665], ["H", "2i", 0.2346, 0.5395, 0.1293], ["H", "2i", 0.2745, 0.8507, 0.1127], ["H", "2i", 0.2309, 0.4279, 0.8096], ["H", "2i", 0.319, 0.6002, 0.389], ["H", "2i", 0.3442, 0.2132, 0.1609], ["H", "2i", 0.355, 0.7566, 0.6437], ["H", "2i", 0.4659, 0.6668, 0.9925], ["H", "2i", 0.475, 0.8762, 0.8981], ["H", "2i", 0.4781, 0.3479, 0.4196], ["O", "2i", -0.0068, 0.2953, 0.933], ["O", "2i", 0.3735, 0.0448, 0.8161], ["O", "2i", 0.4688, 0.2906, 0.8292], ["N", "2i", 0.4271, 0.6475, 0.8833], ["F", "2i", 0.1381, 0.1186, 0.6154], ["F", "2i", 0.2464, 0.9115, 0.5232], ["F", "2i", 0.3937, 0.1294, 0.5164]], "relaxed_in": "r²SCAN+rVV10", "starting_structure": "a measured one from the Crystallography Open Database"}, "ground_state": {"method": "r²SCAN+rVV10", "program": "dft", "energy_above_hull_meV_per_atom": 262, "magnetic_order": "none"}, "notes_on_the_results": {"notes": ["Without the coupling, neither edge is a threefold level that lies clear of the other bands, so no split-off energy is given.", "The remaining notes are on the crystal's structure and ground state.", "Its volume ends 9% smaller than in the measured structure from which it began. The calculation leaves out thermal and zero-point expansion."]}, "run_times": {"this_property": ["r²SCAN single point, 2 runs (70 atoms): 13 s (18 k-points) and 37 s (64 k-points) on 16 vCPUs (Intel Xeon).", "r²SCAN single point with band energies, 3 runs (70 atoms, 18 k-points): from 21 s (bands at 30 k-points) to 44 s (bands at 67 k-points) on 16 vCPUs (Intel Xeon), summing to 99 s.", "r²SCAN+SOC single point with band energies (70 atoms, 18 k-points, with a search for the band edges over many further k-points): 50 s on 16 vCPUs (Intel Xeon).", "Together these used 53 vCPU-minutes."]}}